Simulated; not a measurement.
{"formula": "TlCr3S5", "space_group": "C2/m", "property": "band gap", "method": {"name": "HSE06, without phonons or spin–orbit coupling, but for the values that name the coupling", "program": "dft", "known_error": "In our tests on 44 magnetic insulators of 3d metals, HSE06 missed the measured gap, mostly an edge of absorption, by 0.7 eV on average, and was usually too wide."}, "notes": ["The least direct gap is taken within one spin.", "HSE06's band edges were sought on its k-mesh, at points where the ground state's bands lie at or near their edges, and where its own levels pointed to a narrower gap. So a place that symmetry doesn't fix is usually taken from those bands, and is only rough.", "HSE06 can open a false gap in a magnetic chalcogenide, pnictide or intermetallic compound of V, Cr, Fe, Co or Ni that is really a metal, or make a real gap far too wide: in one of our tests three times the measured one.", "That is with the moments along c, and is only an estimate, since a magnet's band edges may be other states in the two methods.", "Coordinates of k are in the reciprocal axes of the conventional cell.", "The remaining notes are on the crystal's structure and ground state.", "r²SCAN can choose the wrong magnetic order, or give one to a crystal that really has none."], "caution": "The crystal's structure or ground state is in some doubt; see the notes after the results.", "structure": {"cell": {"a": 19.435, "b": 3.501, "c": 12.006, "beta": 122.22}, "sites": [["Tl", "4i", 0.2372, 0, 0.3238], ["Cr", "2a", 0, 0, 0], ["Cr", "2c", 0, 0, 0.5], ["Cr", "4i", 0.3364, 0, 0.1122], ["Cr", "4i", 0.4866, 0, 0.7273], ["S", "4i", 0.0763, 0, 0.8933], ["S", "4i", 0.0911, 0, 0.4179], ["S", "4i", 0.2443, 0, 0.8818], ["S", "4i", 0.4204, 0, 0.8462], ["S", "4i", 0.422, 0, 0.3505]], "relaxed_in": "r²SCAN", "starting_structure": "a calculated one from the Materials Project"}, "values": {"band_gap_eV": 1.63, "gap_type": "between opposite spins", "valence_top_at": "zone-boundary point k = (1, 0, −0.5)", "conduction_bottom_at": "zone-boundary point k = (0.5, 0.5, −0.5)", "least_direct_gap_eV": 2.03, "least_direct_gap_at": "near k = (1, 0.09, −0.5)", "band_gap_with_spin_orbit_eV": 1.58}, "ground_state": {"method": "r²SCAN", "program": "dft", "energy_above_hull_meV_per_atom": 0, "band_gap_eV": 0.79, "band_gap_with_spin_orbit_eV": 0.74, "magnetic_order": "ferrimagnetic", "kind_of_order_is_decided_in_this_method": false}, "notes_on_the_results": {"notes": ["The valence top is in the spin of the positive moments, and the conduction bottom in the other.", "The gap with spin–orbit coupling is HSE06's, less the 0.05 eV that the coupling takes from the gap in r²SCAN on this structure.", "The remaining notes are on the crystal's structure and ground state.", "The magnetic order is undecided, since the lowest states are too close to rank with confidence.", "Against the structure on which the magnetic orders were first compared, the lowest one's relaxation shifts atoms by up to 0.09 Å."]}, "run_times": {"this_property": ["HSE06 single point with band energies (18 atoms, 24 k-points, bands at 3 k-points, spin-polarised): 65 s on 16 vCPUs (AMD EPYC)."]}}